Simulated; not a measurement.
{"formula": "La2Ir3ZnAl4", "space_group": "P-4m2", "property": "plasma frequency and Fermi velocity", "method": {"name": "r²SCAN", "program": "The DFT code and BoltzTraP2 26.3.1", "known_error": "In our tests on 28 metals, its plasma frequencies missed the measured ones by 13% in the median and were mostly too high, most of all in the magnets Fe and FeSn, at 1.7 and 2.6 times the measured."}, "notes": ["BoltzTraP2 interpolated the bands from 693 irreducible k-points. The sums over the Fermi surface are at 300 K, without spin–orbit coupling. The plasma frequency is Drude's, unscreened. All electrons are taken to have one mean free path λ, which isn't calculated. Correlations that make electrons heavier are left out."], "structure": {"cell": {"a": 4.225, "c": 10.699}, "sites": [["La", "2g", 0, 0.5, 0.252], ["Ir", "1a", 0, 0, 0], ["Ir", "2g", 0, 0.5, 0.6324], ["Zn", "1b", 0.5, 0.5, 0], ["Al", "1c", 0.5, 0.5, 0.5], ["Al", "1d", 0, 0, 0.5], ["Al", "2g", 0, 0.5, 0.8723]], "relaxed_in": "r²SCAN", "starting_structure": "a calculated one from the Alexandria database"}, "values": {"plasma_frequency_eV": 4.07, "rms_fermi_velocity_1e5_m_per_s": 4.18, "resistivity_times_mean_free_path_1e-16_ohm_m2": 13.1, "lowest_plasma_frequency_eV": 3.01, "highest_plasma_frequency_eV": 4.51, "resistivity_times_mean_free_path_along_best_axis_1e-16_ohm_m2": 10.9, "resistivity_times_mean_free_path_along_worst_axis_1e-16_ohm_m2": 22.4}, "ground_state": {"method": "r²SCAN", "program": "dft", "energy_above_hull_meV_per_atom": 69, "magnetic_order": "none"}, "notes_on_the_results": {"notes": ["The plasma frequency is 4.51 eV in the ab plane and 3.01 along c, with a root mean square of 4.07. On their own k-mesh, these sums have 0.69 states per eV and atom at the Fermi level.", "The resistivity times λ is 10.9 × 10⁻¹⁶ Ω m² in the ab plane and 22.4 along c, with a harmonic mean of 13.1."]}, "run_times": {"this_property": ["r²SCAN single point with band energies (10 atoms, 256 k-points, bands at 50 k-points): 27 s on 4 vCPUs (AMD EPYC).", "r²SCAN single point with band energies, 6 runs (10 atoms, 256 k-points): from 10 s (bands at 115 k-points) to 23 s (bands at 693 k-points) on 16 vCPUs (AMD EPYC), summing to 99 s.", "BoltzTraP2, band interpolation and Boltzmann transport, 4 runs (10 atoms, 9 bands): from 3 s (50 irreducible k-points) to 8 s (693 irreducible k-points) on 4 vCPUs (AMD EPYC), summing to 20 s.", "Together these used 30 vCPU-minutes."]}}